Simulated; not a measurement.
{"material": "amorphous SiO₂/largely crystalline HfO₂ with an oxide layer of Hg", "family": "dipole layers between amorphous silica and largely crystalline hafnia", "design": {"dopant": "Hg", "codopant": null, "share": 50}, "added_cations_1e14_per_cm2": {"Hg": 7.26}, "method": "Learned potentials made this structure. NEP89 quenched the two films, and PET-MAD relaxed them, and then, with every mass set to 25 u, melted the middle of the stack at 5000 K, held it at 3200 K for 4.5 ps, cooled it to 1400 K in 9 ps and then to 100 K, and relaxed it. r²SCAN at 500 eV (PAW, Γ point, dipole correction) then relaxed it for up to 12 steps, towards 0.12 eV/Å. Atoms tagged 0 stayed where the potentials put them, and those tagged 2 moved as one body. The undoped stacks' and crystalline oxides' values were calculated beforehand in the DFT code, with the same PAW files. A threshold shift is the vacuum step of a blank, which is the same stack with a layer of HfO₂, less this stack's.", "check_against_measurements": "This method missed its check: for six elements, differences between mean shifts were 0.32 V off, where 0.25 was allowed and predicting no change gives 0.44. That supports a large change's direction, and not its size. The other quantities are unchecked. No measured shift was compared for Hg.", "limits": "There is no silicon channel, gate metal or fixed charge, and the layer was put at the interface by hand. The potentials have no explicit long-range electrostatics. PET-MAD's energies favour large dipoles more than r²SCAN's do, so it probably exaggerates differences between layers. The slab's free faces can set its gap. The melt's height is fixed by an assumed volume for each oxide, which the added thickness mostly repeats.", "note": "This is one small glass. Its step scatters from glass to glass by 0.6 to 1.2 V, depending on the layer, so only the mean of many is a prediction. A state's shares are as the DFT code divides it among the atoms, and another division would give other shares.", "zero_of_the_shifts": "The blank only adds HfO₂ to HfO₂, which should shift nothing, yet its vacuum step lies 0.26 ± 0.05 V from that of the stack with no layer, for an unknown cause. So the zero of these shifts is unsure by about that much, and those from the blank were mostly more negative than the measured ones.", "r2SCAN": {"vacuum_step_hafnia_less_silica_eV": -1.4, "slab_gap_eV": 2.294, "highest_filled_state_shares": {"Si": 0.01, "O": 0.8, "Hf": 0.02, "Hg": 0.17}, "lowest_empty_state_shares": {"Si": 0.02, "O": 0.52, "Hf": 0.03, "Hg": 0.43}, "threshold_shift_V": 0.004, "largest_force_left_eV_per_angstrom": 0.262, "dopants": {"Hg": {"effective_coordination_number": 2.63, "oxygen_bond_angstrom": 2.099, "share_of_its_oxygens_on_Si": 0.53, "share_of_its_oxygens_on_Hf": 0.41}}, "Si_O_Si_bridges": 43, "oxygens_on_one_Si": 10, "O_O_bonds": 0}, "structure_from_the_learned_potentials": {"cell_angstrom": [10.5, 10.5, 29.0], "elements": "Si O O Si O O O O O O O O O O Si O O O O Si O Si O Si O O O Si O O Si O Si Si O O O O O Si O O Si Si Si Si Si O O O O O O Si Si O O O Si Si Si Si O O O O O O Si Si O O O O Hf O O Hf Hf O O Hf O O O O O Hf Hf O O Hf Hf O O Hf O O O O O Hf O O O Hf Hf Hf O O Hf O O O Hf O O O O O O O O Hf O Hf Hf Hf Hf O O O O O O O O Hf Hf Hf Hf O O O Hg Hg Hg Hg Hg O O O Hg O O O O O Hg Hg", "tags": "1001111100110100100000001010110110011001000101000001100100111100111110012212212222211111122211212111212122211212122211221122112121112212122211111111111111111111", "positions_angstrom": [[5.654, 5.71, 9.938], [6.033, 1.217, 6.368], [3.886, 8.082, 8.684], [3.233, 4.888, 11.967], [0.154, 3.294, 16.156], [10.368, 7.121, 11.524], [9.828, 0.678, 9.93], [6.834, 4.771, 10.542], [4.447, 2.524, 8.094], [1.002, 2.716, 5.331], [3.212, 3.264, 12.19], [7.669, 2.709, 11.751], [8.086, 0.843, 8.053], [1.698, 7.998, 9.963], [3.244, 1.565, 8.624], [6.092, 9.52, 7.9], [1.652, 5.229, 11.698], [9.304, 9.105, 8.102], [6.905, 5.936, 6.096], [1.547, 9.244, 5.935], [5.449, 5.414, 8.347], [9.769, 4.477, 8.563], [0.288, 3.91, 7.463], [2.596, 6.413, 6.058], [6.655, 1.149, 13.652], [10.462, 9.365, 5.655], [7.887, 9.446, 10.197], [6.982, 0.121, 7.07], [3.697, 5.511, 13.388], [4.253, 5.384, 10.761], [2.14, 1.703, 5.946], [9.344, 4.755, 11.708], [6.613, 8.629, 10.834], [4.805, 9.402, 8.871], [7.857, 9.764, 6.002], [8.883, 3.471, 9.475], [1.996, 8.03, 12.818], [8.753, 5.523, 7.873], [1.642, 5.239, 5.46], [2.562, 1.859, 11.71], [5.622, 3.816, 6.195], [9.032, 7.354, 6.039], [8.516, 5.862, 6.309], [7.982, 1.824, 13.069], [4.952, 2.414, 6.544], [10.323, 0.634, 11.472], [9.152, 8.893, 6.467], [4.192, 6.049, 6.038], [2.104, 0.169, 5.394], [2.278, 7.878, 5.353], [9.487, 4.816, 5.448], [2.82, 1.838, 10.118], [0.453, 9.674, 11.65], [5.515, 5.344, 6.711], [2.284, 7.912, 8.435], [5.313, 9.53, 10.404], [2.138, 6.531, 7.613], [2.01, 1.713, 7.582], [8.768, 10.269, 9.111], [1.096, 8.211, 11.47], [0.163, 5.569, 11.154], [8.169, 3.944, 10.869], [3.814, 0.082, 8.462], [1.738, 9.137, 7.538], [0.213, 5.322, 9.569], [9.12, 0.733, 12.56], [6.28, 7.2, 10.096], [0.914, 1.791, 11.825], [7.365, 8.072, 16.652], [0.465, 4.179, 5.873], [3.65, 2.209, 5.596], [6.772, 8.443, 12.41], [7.344, 10.13, 23.603], [2.096, 3.118, 23.62], [7.611, 8.388, 19.587], [2.096, 10.123, 23.608], [4.539, 6.615, 23.669], [2.393, 8.355, 19.51], [5.968, 3.119, 22.129], [9.783, 3.122, 23.666], [7.343, 3.126, 23.596], [0.723, 10.124, 22.136], [9.785, 6.626, 23.66], [4.69, 10.208, 16.066], [8.988, 4.892, 17.876], [9.095, 1.373, 17.846], [1.014, 3.141, 19.956], [4.998, 3.139, 18.279], [7.712, 4.798, 19.588], [2.096, 6.626, 23.619], [4.539, 3.113, 23.664], [0.725, 3.125, 22.145], [2.414, 4.886, 19.536], [6.287, 4.834, 18.231], [10.108, 4.873, 21.851], [4.837, 10.169, 18.082], [2.132, 8.371, 21.656], [1.0, 10.148, 19.938], [6.277, 10.114, 19.97], [3.823, 4.914, 17.911], [7.38, 8.373, 21.651], [10.221, 6.579, 18.439], [10.107, 8.375, 21.845], [0.997, 6.639, 20.046], [2.135, 4.876, 21.663], [8.638, 8.374, 23.233], [3.388, 1.366, 23.242], [7.68, 1.303, 19.459], [3.554, 3.192, 19.786], [7.382, 4.881, 21.647], [2.44, 1.421, 19.551], [4.539, 10.116, 23.667], [8.796, 6.603, 19.874], [9.785, 10.124, 23.659], [8.635, 1.374, 23.23], [7.379, 1.374, 21.645], [5.519, 3.286, 16.128], [6.208, 6.757, 19.921], [10.107, 1.377, 21.846], [4.852, 1.367, 21.845], [0.286, 10.026, 16.0], [3.838, 8.276, 17.966], [4.857, 4.87, 21.854], [3.388, 8.365, 23.242], [6.265, 3.001, 19.96], [4.972, 6.569, 18.286], [8.635, 4.873, 23.234], [10.433, 10.238, 18.128], [5.97, 10.119, 22.134], [0.859, 8.305, 18.093], [6.358, 1.319, 17.915], [3.186, 0.621, 12.502], [2.132, 1.378, 21.657], [4.856, 8.367, 21.851], [8.799, 3.08, 19.676], [7.345, 6.625, 23.613], [9.753, 6.869, 14.638], [0.726, 6.624, 22.142], [5.974, 6.62, 22.139], [3.391, 4.867, 23.247], [10.32, 3.129, 18.192], [6.402, 8.673, 17.901], [3.521, 6.605, 19.791], [0.988, 4.99, 18.102], [6.835, 0.808, 15.748], [7.406, 4.564, 16.087], [8.245, 7.601, 13.47], [10.154, 4.977, 15.177], [1.064, 8.844, 14.463], [7.667, 9.121, 15.518], [3.819, 1.476, 18.003], [8.844, 9.99, 19.474], [9.969, 1.28, 15.206], [1.097, 1.404, 18.039], [8.714, 2.711, 14.254], [3.489, 10.114, 19.66], [6.496, 6.711, 16.393], [8.691, 7.858, 17.652], [4.535, 4.349, 14.746], [3.979, 0.192, 14.27]]}, "structure_after_r2SCAN": {"cell_angstrom": [10.5, 10.5, 29.0], "elements": "Si O O Si O O O O O O O O O O Si O O O O Si O Si O Si O O O Si O O Si O Si Si O O O O O Si O O Si Si Si Si Si O O O O O O Si Si O O O Si Si Si Si O O O O O O Si Si O O O O Hf O O Hf Hf O O Hf O O O O O Hf Hf O O Hf Hf O O Hf O O O O O Hf O O O Hf Hf Hf O O Hf O O O Hf O O O O O O O O Hf O Hf Hf Hf Hf O O O O O O O O Hf Hf Hf Hf O O O Hg Hg Hg Hg Hg O O O Hg O O O O O Hg Hg", "tags": "1001111100110100100000001010110110011001000101000001100100111100111110012212212222211111122211212111212122211212122211221122112121112212122211111111111111111111", "positions_angstrom": [[5.66, 5.734, 9.925], [6.033, 1.217, 6.368], [3.886, 8.082, 8.684], [3.254, 4.899, 11.964], [0.658, 3.124, 15.691], [10.399, 7.112, 11.484], [9.844, 0.656, 9.966], [6.833, 4.804, 10.572], [4.447, 2.524, 8.094], [1.002, 2.716, 5.331], [3.283, 3.27, 12.16], [7.69, 2.687, 11.675], [8.086, 0.843, 8.053], [1.646, 8.014, 9.901], [3.244, 1.565, 8.624], [6.092, 9.52, 7.9], [1.656, 5.183, 11.703], [9.304, 9.105, 8.102], [6.905, 5.936, 6.096], [1.547, 9.244, 5.935], [5.449, 5.414, 8.347], [9.769, 4.477, 8.563], [0.288, 3.91, 7.463], [2.596, 6.413, 6.058], [6.7, 1.027, 13.461], [10.462, 9.365, 5.655], [7.892, 9.468, 10.204], [6.982, 0.121, 7.07], [3.691, 5.478, 13.408], [4.263, 5.431, 10.765], [2.14, 1.703, 5.946], [9.354, 4.744, 11.691], [6.627, 8.613, 10.803], [4.805, 9.402, 8.871], [7.857, 9.764, 6.002], [8.868, 3.47, 9.451], [2.196, 7.928, 12.587], [8.753, 5.523, 7.873], [1.642, 5.239, 5.46], [2.632, 1.858, 11.716], [5.622, 3.816, 6.195], [9.032, 7.354, 6.039], [8.516, 5.862, 6.309], [7.981, 1.849, 13.017], [4.952, 2.414, 6.544], [10.393, 0.628, 11.49], [9.152, 8.893, 6.467], [4.192, 6.049, 6.038], [2.104, 0.169, 5.394], [2.278, 7.878, 5.353], [9.487, 4.816, 5.448], [2.836, 1.832, 10.119], [0.483, 9.649, 11.705], [5.515, 5.344, 6.711], [2.284, 7.912, 8.435], [5.317, 9.517, 10.41], [2.138, 6.531, 7.613], [2.01, 1.713, 7.582], [8.776, 10.273, 9.112], [1.128, 8.196, 11.41], [0.185, 5.549, 11.146], [8.167, 3.957, 10.836], [3.814, 0.082, 8.462], [1.738, 9.137, 7.538], [0.225, 5.301, 9.568], [9.256, 0.839, 12.644], [6.309, 7.218, 10.001], [0.984, 1.782, 11.838], [7.923, 7.73, 16.25], [0.465, 4.179, 5.873], [3.65, 2.209, 5.596], [6.833, 8.31, 12.357], [7.928, 9.868, 23.191], [2.68, 2.857, 23.209], [8.178, 8.099, 19.182], [2.68, 9.862, 23.197], [5.124, 6.354, 23.258], [2.931, 8.094, 19.107], [6.552, 2.857, 21.717], [10.368, 2.861, 23.255], [7.928, 2.864, 23.185], [1.307, 9.862, 21.725], [10.369, 6.364, 23.249], [5.217, 9.89, 15.735], [9.582, 4.637, 17.554], [9.632, 1.172, 17.461], [1.57, 2.901, 19.552], [5.528, 2.87, 17.837], [8.245, 4.553, 19.144], [2.68, 6.364, 23.207], [5.124, 2.852, 23.253], [1.31, 2.863, 21.734], [2.976, 4.63, 19.128], [6.856, 4.571, 17.723], [10.693, 4.612, 21.439], [5.388, 9.88, 17.76], [2.716, 8.11, 21.245], [1.56, 9.9, 19.542], [6.826, 9.828, 19.539], [4.351, 4.685, 17.522], [7.964, 8.111, 21.24], [10.779, 6.306, 18.048], [10.691, 8.113, 21.433], [1.581, 6.372, 19.626], [2.719, 4.614, 21.252], [9.222, 8.112, 22.822], [3.972, 1.104, 22.83], [8.224, 1.078, 19.057], [4.105, 2.933, 19.359], [7.966, 4.62, 21.236], [2.99, 1.161, 19.143], [5.123, 9.854, 23.255], [9.376, 6.371, 19.5], [10.369, 9.862, 23.248], [9.219, 1.112, 22.819], [7.963, 1.113, 21.233], [5.697, 2.979, 15.752], [6.796, 6.442, 19.516], [10.692, 1.115, 21.435], [5.436, 1.105, 21.434], [0.527, 9.836, 15.682], [4.364, 8.007, 17.591], [5.442, 4.608, 21.442], [3.972, 8.104, 22.831], [6.84, 2.772, 19.535], [5.497, 6.309, 17.927], [9.22, 4.612, 22.822], [10.963, 10.009, 17.769], [6.554, 9.858, 21.723], [1.385, 8.073, 17.686], [6.898, 1.073, 17.528], [3.224, 0.631, 12.536], [2.716, 1.117, 21.245], [5.44, 8.106, 21.44], [9.364, 2.831, 19.315], [7.929, 6.363, 23.201], [9.988, 6.686, 14.356], [1.31, 6.363, 21.73], [6.558, 6.358, 21.728], [3.975, 4.605, 22.835], [10.847, 2.917, 17.848], [6.918, 8.27, 17.491], [4.103, 6.348, 19.422], [1.572, 4.726, 17.668], [7.335, 0.378, 15.409], [7.651, 4.376, 15.344], [8.411, 7.385, 13.207], [10.594, 4.845, 14.809], [1.368, 8.697, 14.259], [8.191, 8.848, 15.165], [4.367, 1.165, 17.639], [9.368, 9.728, 19.042], [10.449, 1.284, 14.935], [1.64, 1.174, 17.628], [8.582, 2.784, 14.249], [4.037, 9.838, 19.302], [7.062, 6.393, 15.851], [9.22, 7.526, 17.248], [4.61, 4.174, 14.603], [4.295, 0.084, 14.126]]}, "run_times": ["melt and quench of 2 cells with the learned potential PET-MAD, 64 runs (160 atoms): 2,447 to 7,797 s each on 4 vCPUs (AMD EPYC, Intel Xeon).", "r²SCAN relaxation, 121 runs (160 atoms): 114 to 1,939 s each on 16 vCPUs (AMD EPYC, Intel Xeon).", "HSE06 single point, 3 runs (160 atoms): 553 to 1,151 s each on 16 vCPUs (AMD EPYC, Intel Xeon)."]}